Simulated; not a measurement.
{"formula": "Ba2ZnO2F2", "space_group": "I4/mmm", "property": "effective masses", "method": {"name": "r²SCAN without spin–orbit coupling or phonons, as the bare bands' conductivity masses, averaged over each edge's carriers at 300 K", "program": "The DFT code and BoltzTraP2 26.3.1", "known_error": "In our tests against HSE06 with spin–orbit coupling, r²SCAN's mean masses were 8% off for the electrons of 12 semiconductors and 13% off for the holes of nine, which were mostly too light."}, "notes": ["A carrier's mass is the harmonic mean over directions.", "The distance to the next band is the least at one k-point, among the states within 0.1 eV of the edge.", "Values are capped at 50 mₑ. A heavier mass is only rough, and the interpolation's noise can make it far too light.", "Coordinates of k are in the reciprocal axes of the conventional cell.", "The remaining notes are on the crystal's structure and ground state.", "The gap of an oxide of Zn, Cd, In or tetravalent Sn in r²SCAN is often half the real one."], "structure": {"cell": {"a": 4.046, "c": 14.025}, "sites": [["Ba", "4e", 0, 0, 0.3725], ["Zn", "2a", 0, 0, 0], ["O", "4c", 0, 0.5, 0], ["F", "4e", 0, 0, 0.1774]], "relaxed_in": "r²SCAN", "starting_structure": "a calculated one from the Alexandria database"}, "values": {"electron_mass_mₑ": 0.48, "electron_masses_by_direction_mₑ": {"in the ab plane": 0.35, "along c": 1.8}, "electron_density_of_states_mass_mₑ": 0.56, "effective_density_of_conduction_states_at_300_K_per_cm3": 1.1e+19, "conduction_bottom_at": "Γ", "distance_to_the_next_conduction_band_eV": 0.43, "hole_mass_mₑ": 0.73, "hole_masses_by_direction_mₑ": {"in the ab plane": 0.49, "along c": "over 50"}, "hole_density_of_states_mass_mₑ": 2.1, "effective_density_of_valence_states_at_300_K_per_cm3": 7.5e+19, "valence_top_at": "zone-boundary point k = (0.5, 0.5, 0)", "distance_to_the_next_valence_band_eV": 1.49}, "ground_state": {"method": "r²SCAN", "program": "dft", "energy_above_hull_meV_per_atom": 66, "magnetic_order": "none"}, "notes_on_the_results": {"notes": ["Holes, whose edge lies at the zone-boundary point k = (0.5, 0.5, 0): 0.49 mₑ in the ab plane and over 80000 along c, with a harmonic mean of 0.73. Their density-of-states mass, with all bands and valleys, is 2.07 mₑ. At the edge's own wavevector, the next band lies 1.55 eV lower. Among the states within 0.1 eV of the edge, that vertical distance falls to about 1.49 eV."]}, "run_times": {"this_property": ["r²SCAN single point with band energies, 5 runs (7 atoms, 72 k-points): from 5 s (bands at 1 k-point) to 12 s (bands at 232 k-points) on 4 vCPUs (AMD EPYC), summing to 47 s.", "r²SCAN single point with band energies, 2 runs (7 atoms, 72 k-points, bands at 320 k-points): 6 to 8 s each on 16 vCPUs (AMD EPYC).", "BoltzTraP2, band interpolation and Boltzmann transport (7 atoms, 2 bands, 524 irreducible k-points): 20 s on 4 vCPUs (AMD EPYC).", "Together these used 8.2 vCPU-minutes."]}}